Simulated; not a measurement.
{"material": "IrO₂ on Ga₂AsP(001)", "family": "semiconductors under one contact", "design": {"semiconductor": "Ga2AsP", "face": "(001)", "contact": "IrO2"}, "name": "IrO₂ on Ga₂AsP(001)", "semiconductor": "Ga2AsP", "semiconductor_face": "(001)", "contact": "IrO2", "contact_structure": "rutile type", "contact_space_group": "P4_2/mnm", "spin": "none, so any magnetic order is left out", "terminating_element": null, "segregated_element": null, "method": "Periodic cells of alternating semiconductor and contact, each with two interfaces and its own orientation of the contact, which takes the strain. The learned potential PET-MAD chose each cell's endings and arrangement. Our DFT code then relaxed all but the semiconductor's middle in r²SCAN (PAW, 480 eV). A barrier joins r²SCAN's Fermi level to the bulk's HSE06 band edges through the electrostatic potential in that middle, with spin–orbit coupling in the valence edge. It and the interface energy are means of the cell's two interfaces. The interface energy is against the bulk semiconductor and the strained contact, whose strain energy is the learned potential's, at the chemical potentials given, which are in the middle of any range that is left free, and against the pure element for any added atoms. That with no reservoir has each cell at the potentials that favour it least, of those that the two crystals allow with the difference between the two mixed elements held as given. A relaxation has settled once its forces are under 0.12 eV/Å and the next step promises under 0.03 eV, or once they are under 0.35 eV/Å and two steps have gained under 0.03 eV.", "check_against_measurements": {"summary": "The calculated electron barriers were compared with 84 published values, for cleanly laid metals and a few silicides on 16 semiconductors, and their difference between two semiconductors under one contact was 0.42 eV off (root mean square), or 0.38 eV without two partly finished cases. Diamond, SiC, GaN and ZnO were then set aside, as their barriers had been 0.6 to 1.2 eV off in separate checks of changing the contact, and on the other eleven it was 0.30 eV off, against 0.58 eV for predicting none, with barriers that were 0.16 eV too low on average, and nearly 0.4 eV on ZnS, ZnTe and CdTe. The difference between two contacts on one III–V crystal was worse than predicting none, and so was that between two nitrides or other such compounds on Si or Ge. On Ge, counting a later comparison, six of the seven contacts that were calculated under 0.35 eV measure 0.49 to 0.60. The ordered alloys, InAs, GaSb, AlSb, AlP, BP, BAs, BeTe, CdSe, the polar faces of CdS, compound contacts on any of these but Si and Ge, hole barriers, interface energies and the effect of changing the face are unchecked.", "properties": {"electron barrier": {"bar": "missed, with an error in a change of 0.42 eV, against a bar of 0.40 and 1.50 for predicting no change, once two partly finished cases are counted", "least_change_taken_as_resolved": "0.45 eV"}}, "failed": {"a barrier's change between two contacts on one III–V crystal": "an error in a change of 0.22 eV, against a bar of 0.40 and 0.17 for predicting no change", "a barrier's change between two nitrides or other such compounds on Si or Ge": "an error in a change of 0.36 eV, against a bar of 0.40 and 0.26 for predicting no change"}}, "notes": ["arsenic's chemical potential is against its layers as r²SCAN relaxed them, which lie much further apart than in grey arsenic", "every interface is clean and at 0 K; the search lets the outer 3 to 4 Å of each crystal mix, which for a reactive metal can take up most or all of the contact, as that may be only 11 Å thick", "the search is short and can miss the lowest arrangement, and the barriers have no image lowering or band bending", "the k-mesh is shifted to leave out the zone's centre, so states at a band's very edge aren't sampled; a negative barrier means that the Fermi level lies in the band, and its size is rough", "VASP supplied the band edges' small steps from the k-mesh to the true extrema, and the spin–orbit shift", "the two mixed elements' chemical potentials differ as the energies of formation of GaAs and GaP do, or as nearly as the contact allows", "Ga₂AsP is an ordered crystal, which stands for the alloy with equal parts"], "caution": "Some of these results are doubtful; see the notes after them.", "electron_barrier_eV": 1.23, "hole_barrier_eV": 0.58, "hse06_band_gap_eV": 1.81, "interface_energy_J_per_m2": -0.77, "interface_energy_with_no_reservoir_J_per_m2": 0.16, "values_are": "means over the cells", "cells_without_a_result": 0, "barrier_standard_error_eV": 0.23, "barrier_standard_error_is": "from these cells' scatter", "chemical_potentials_against_the_elements_eV": {"Ga": -0.44, "As": -0.44, "P": -0.59, "Ir": -1.42, "O": -0.71}, "cells": [{"contact_face": "(110)", "contact_strains_percent": [-1.7, -2.1], "area_angstrom2": 77.2, "formula": "As20Ga46Ir32O74P20", "electron_barrier_eV": 1.46, "hole_barrier_eV": 0.34, "interface_energy_J_per_m2": -0.92, "rough_electron_barriers_at_the_semiconductors_upper_and_lower_faces_from_the_field_in_its_middle_eV": [1.63, 1.29], "depth_of_the_deepest_atom_whose_bonding_differs_from_the_bulks_angstrom": 4.1, "k_mesh": [4, 4, 1], "largest_force_eV_per_angstrom": 0.086, "relaxation_settled": true, "thickest_mixed_layer_angstrom": 1.9, "contact_atoms": 106, "contact_atoms_over_3.6_angstrom_from_the_semiconductors": 56, "structure_from_the_learned_potential": {"lattice_angstrom": [[-7.861, 3.931, 0.0], [-3.93, -7.861, 0.0], [-5.068, -0.338, 37.953]], "species": ["O", "O", "O", "O", "O", "O", "Ir", "O", "O", "Ir", "Ir", "Ir", "Ir", "Ir", "Ir", "Ir", "O", "O", "O", "O", "O", "O", "O", "O", "O", "O", "O", "O", "Ga", "Ga", "Ga", "Ga", "Ga", "Ga", "As", "As", "As", "As", "As", "Ga", "Ga", "Ga", "Ga", "Ga", "P", "P", "P", "P", "P", "Ga", "Ga", "Ga", "Ga", "Ga", "As", "As", "As", "As", "As", "Ga", "Ga", "Ga", "Ga", "Ga", "P", "P", "P", "P", "P", "Ga", "Ga", "Ga", "Ga", "Ga", "As", "As", "As", "As", "As", "Ga", "Ga", "Ga", "Ga", "Ga", "P", "P", "P", "P", "P", "Ga", "Ga", "Ga", "Ga", "Ga", "As", "As", "As", "As", "As", "Ga", "Ga", "Ga", "Ga", "Ga", "O", "P", "P", "P", "P", "P", "O", "Ga", "Ga", "Ga", "Ga", "Ga", "O", "O", "O", "O", "O", "O", "O", "O", "O", "O", "O", "O", "Ir", "Ir", "Ir", "Ir", "Ir", "Ir", "Ir", "Ir", "O", "O", "O", "O", "O", "O", "O", "O", "O", "O", "O", "O", "O", "O", "O", "O", "Ir", "Ir", "Ir", "Ir", "Ir", "Ir", "Ir", "Ir", "O", "O", "O", "O", "O", "O", "O", "O", "O", "O", "O", "O", "O", "O", "O", "O", "Ir", "Ir", "Ir", "Ir", "Ir", "Ir", "Ir", "Ir", "O", "O", "O", "O", "O", "O", "O", "O"], "cartesian_positions_angstrom": [[-2.786, -1.533, -15.506], [-5.759, -2.517, -15.502], [-7.696, 3.398, -15.48], [-8.695, -3.521, -15.476], [-4.887, -0.209, -14.322], [-1.93, 0.789, -14.311], [-3.792, 1.412, -14.347], [-7.841, -1.208, -14.208], [-10.758, -2.161, -14.219], [-4.264, -2.003, -14.272], [-1.322, -1.02, -14.244], [-7.22, -3.024, -14.246], [-4.751, -5.449, -14.27], [-6.736, 0.407, -14.233], [-10.167, -3.99, -14.214], [-9.679, -0.521, -14.192], [-6.611, -4.834, -14.282], [-5.65, 2.045, -14.241], [-3.664, -3.819, -14.214], [-8.575, 1.092, -14.162], [-2.842, -1.398, -12.972], [-5.713, -2.574, -12.951], [-7.737, 3.469, -12.912], [-8.64, -3.622, -12.85], [-3.837, 1.384, -12.407], [-4.684, -5.458, -12.298], [-6.713, 0.124, -12.184], [-9.79, -0.341, -12.118], [-8.119, -4.828, -11.545], [-5.948, -1.441, -11.522], [-2.959, -0.079, -11.502], [-4.541, -7.32, -11.475], [-3.637, -4.254, -11.285], [-8.281, 0.102, -11.086], [-4.005, -2.026, -10.092], [-7.817, -2.122, -9.921], [-7.963, 2.161, -9.875], [-3.831, -5.946, -9.575], [-3.946, 1.679, -9.589], [-5.931, -1.967, -8.35], [-6.016, 1.921, -8.345], [-5.884, -5.814, -8.268], [-1.874, -1.921, -8.295], [-9.713, -2.017, -8.266], [-9.81, -3.978, -6.948], [-1.965, -3.922, -6.986], [-5.885, -3.882, -6.934], [-5.903, -0.025, -6.967], [-1.992, 0.026, -6.954], [-7.861, -3.931, -5.61], [-7.861, 0.0, -5.61], [-3.93, -3.931, -5.61], [-3.93, 0.0, -5.61], [0.0, 0.0, -5.61], [-7.861, -1.965, -4.171], [-7.861, 1.965, -4.171], [-3.93, -1.965, -4.171], [-3.93, 1.965, -4.171], [-3.93, -5.896, -4.171], [-9.826, -1.965, -2.731], [-1.965, -1.965, -2.731], [-5.896, -1.965, -2.731], [-5.896, 1.965, -2.731], [-5.896, -5.896, -2.731], [-9.826, -3.931, -1.39], [-1.965, -3.931, -1.39], [-5.896, -3.931, -1.39], [-5.896, 0.0, -1.39], [-1.965, 0.0, -1.39], [-7.861, -3.931, -0.048], [-7.861, 0.0, -0.048], [-3.93, -3.931, -0.048], [-3.93, 0.0, -0.048], [0.0, 0.0, -0.048], [-7.861, -1.965, 1.39], [-7.861, 1.965, 1.39], [-3.93, -1.965, 1.39], [-3.93, 1.965, 1.39], [-3.93, -5.896, 1.39], [-9.826, -1.965, 2.83], [-1.965, -1.965, 2.83], [-5.896, -1.965, 2.83], [-5.896, 1.965, 2.83], [-5.896, -5.896, 2.83], [-9.826, -3.931, 4.172], [-1.965, -3.931, 4.172], [-5.896, -3.931, 4.172], [-5.896, 0.0, 4.172], [-1.965, 0.0, 4.172], [-7.861, -3.931, 5.513], [-7.861, 0.0, 5.513], [-3.93, -3.931, 5.513], [-3.93, 0.0, 5.513], [0.0, 0.0, 5.513], [-7.872, -1.968, 7.006], [-7.906, 1.951, 6.897], [-3.947, -1.937, 6.906], [-3.996, 1.965, 6.958], [-3.912, -5.91, 6.984], [-5.865, -1.608, 8.376], [-1.997, -2.196, 8.326], [-6.006, 2.118, 8.363], [-5.947, -6.027, 8.357], [-9.816, -2.092, 8.502], [-5.236, -3.023, 9.404], [-1.892, -0.228, 9.505], [-6.063, 0.326, 9.844], [-9.858, -0.146, 9.82], [-9.779, -4.0, 9.929], [-5.782, -4.36, 10.062], [-4.687, 0.876, 10.428], [-3.435, -0.262, 11.262], [-3.759, -4.739, 11.286], [-8.006, -0.164, 11.308], [-7.746, -3.723, 11.325], [-0.194, 0.043, 11.112], [-7.851, -1.933, 12.014], [-3.292, -6.427, 12.038], [-4.774, -1.061, 12.173], [-1.858, 0.118, 12.219], [-8.681, 1.001, 12.692], [-7.046, -4.736, 12.784], [-3.951, -3.77, 12.822], [-5.93, 2.107, 12.86], [-7.981, 3.406, 14.094], [-9.009, -3.466, 14.028], [-3.028, -1.504, 14.135], [-6.024, -2.48, 14.084], [-2.426, -3.322, 14.058], [-10.863, -2.782, 14.074], [-7.867, -1.86, 14.056], [-7.339, 1.581, 14.087], [-4.883, -0.893, 14.079], [-5.452, -4.281, 14.088], [-1.962, 0.129, 14.163], [-8.419, -5.29, 14.107], [-9.713, -1.204, 14.031], [-6.737, -0.24, 14.034], [-3.83, 0.762, 14.102], [-4.847, -6.094, 14.169], [-3.932, -3.795, 15.3], [-8.834, 1.078, 15.322], [-6.916, -4.779, 15.341], [-5.924, 2.08, 15.376], [-7.873, -1.836, 16.031], [-10.798, -2.872, 16.043], [-1.985, 0.121, 16.11], [-4.93, -0.843, 16.062], [-5.794, -3.169, 17.278], [-8.734, -4.154, 17.3], [-7.761, 2.721, 17.306], [-2.85, -2.189, 17.29], [-6.883, -4.796, 17.302], [-5.905, 2.085, 17.317], [-8.858, 1.096, 17.282], [-3.942, -3.814, 17.278], [-6.399, -1.353, 17.285], [-9.339, -2.34, 17.276], [-4.426, -7.254, 17.304], [-3.456, -0.373, 17.317], [-7.005, 0.459, 17.302], [-9.953, -0.531, 17.272], [-5.032, -5.441, 17.28], [-4.055, 1.442, 17.315], [-7.874, -1.844, 18.52], [-10.805, -2.829, 18.526], [-1.973, 0.126, 18.549], [-4.936, -0.87, 18.542], [-6.877, -4.802, 19.273], [-5.887, 2.087, 19.266], [-8.859, 1.092, 19.238], [-3.958, -3.822, 19.25], [-4.807, -6.124, 20.512], [-3.821, 0.754, 20.513], [-6.772, -0.227, 20.493], [-9.726, -1.211, 20.49], [-1.971, 0.11, 20.508], [-4.92, -0.869, 20.505], [-7.868, -1.851, 20.484], [-10.816, -2.837, 20.488], [-5.414, -4.308, 20.519], [-8.35, -5.29, 20.515], [-7.374, 1.588, 20.474], [-2.474, -3.326, 20.477], [-6.02, -2.496, 20.505], [-8.96, -3.478, 20.498], [-7.981, 3.4, 20.482], [-3.072, -1.513, 20.487], [-6.873, -4.813, 21.78], [-5.904, 2.084, 21.717], [-8.856, 1.098, 21.668], [-3.951, -3.784, 21.747]]}, "structure_relaxed_in_r2scan": {"lattice_angstrom": [[-7.861, 3.931, 0.0], [-3.93, -7.861, 0.0], [-5.058, -0.34, 37.963]], "species": ["O", "O", "O", "O", "O", "O", "Ir", "O", "O", "Ir", "Ir", "Ir", "Ir", "Ir", "Ir", "Ir", "O", "O", "O", "O", "O", "O", "O", "O", "O", "O", "O", "O", "Ga", "Ga", "Ga", "Ga", "Ga", "Ga", "As", "As", "As", "As", "As", "Ga", "Ga", "Ga", "Ga", "Ga", "P", "P", "P", "P", "P", "Ga", "Ga", "Ga", "Ga", "Ga", "As", "As", "As", "As", "As", "Ga", "Ga", "Ga", "Ga", "Ga", "P", "P", "P", "P", "P", "Ga", "Ga", "Ga", "Ga", "Ga", "As", "As", "As", "As", "As", "Ga", "Ga", "Ga", "Ga", "Ga", "P", "P", "P", "P", "P", "Ga", "Ga", "Ga", "Ga", "Ga", "As", "As", "As", "As", "As", "Ga", "Ga", "Ga", "Ga", "Ga", "O", "P", "P", "P", "P", "P", "O", "Ga", "Ga", "Ga", "Ga", "Ga", "O", "O", "O", "O", "O", "O", "O", "O", "O", "O", "O", "O", "Ir", "Ir", "Ir", "Ir", "Ir", "Ir", "Ir", "Ir", "O", "O", "O", "O", "O", "O", "O", "O", "O", "O", "O", "O", "O", "O", "O", "O", "Ir", "Ir", "Ir", "Ir", "Ir", "Ir", "Ir", "Ir", "O", "O", "O", "O", "O", "O", "O", "O", "O", "O", "O", "O", "O", "O", "O", "O", "Ir", "Ir", "Ir", "Ir", "Ir", "Ir", "Ir", "Ir", "O", "O", "O", "O", "O", "O", "O", "O"], "cartesian_positions_angstrom": [[-2.792, -1.531, -15.503], [-5.768, -2.512, -15.497], [-7.706, 3.403, -15.476], [-8.702, -3.526, -15.47], [-4.893, -0.201, -14.312], [-1.94, 0.793, -14.307], [-3.8, 1.424, -14.335], [-7.847, -1.207, -14.202], [-10.764, -2.16, -14.211], [-4.274, -1.998, -14.27], [-1.334, -1.015, -14.246], [-7.232, -3.02, -14.247], [-4.76, -5.448, -14.261], [-6.744, 0.415, -14.225], [-10.178, -3.986, -14.216], [-9.687, -0.523, -14.183], [-6.613, -4.821, -14.279], [-5.662, 2.052, -14.238], [-3.671, -3.811, -14.198], [-8.586, 1.097, -14.15], [-2.852, -1.399, -12.983], [-5.733, -2.573, -12.964], [-7.747, 3.47, -12.927], [-8.662, -3.603, -12.865], [-3.842, 1.425, -12.384], [-4.7, -5.459, -12.28], [-6.709, 0.131, -12.183], [-9.775, -0.35, -12.107], [-8.112, -4.789, -11.524], [-5.935, -1.434, -11.53], [-2.979, -0.051, -11.47], [-4.562, -7.329, -11.459], [-3.626, -4.271, -11.275], [-8.268, 0.091, -11.068], [-4.011, -2.045, -10.103], [-7.816, -2.168, -9.931], [-7.935, 2.156, -9.874], [-3.827, -5.967, -9.565], [-3.958, 1.686, -9.572], [-5.927, -1.975, -8.361], [-6.012, 1.93, -8.313], [-5.883, -5.818, -8.256], [-1.853, -1.923, -8.291], [-9.717, -2.016, -8.253], [-9.809, -3.971, -6.94], [-1.96, -3.921, -6.988], [-5.882, -3.882, -6.937], [-5.905, -0.029, -6.97], [-1.988, 0.025, -6.954], [-7.861, -3.931, -5.61], [-7.861, 0.0, -5.61], [-3.93, -3.931, -5.61], [-3.93, 0.0, -5.61], [0.0, 0.0, -5.61], [-7.861, -1.965, -4.171], [-7.861, 1.965, -4.171], [-3.93, -1.965, -4.171], [-3.93, 1.965, -4.171], [-3.93, -5.896, -4.171], [-9.826, -1.965, -2.731], [-1.965, -1.965, -2.731], [-5.896, -1.965, -2.731], [-5.896, 1.965, -2.731], [-5.896, -5.896, -2.731], [-9.826, -3.931, -1.39], [-1.965, -3.931, -1.39], [-5.896, -3.931, -1.39], [-5.896, 0.0, -1.39], [-1.965, 0.0, -1.39], [-7.861, -3.931, -0.048], [-7.861, 0.0, -0.048], [-3.93, -3.931, -0.048], [-3.93, 0.0, -0.048], [0.0, 0.0, -0.048], [-7.861, -1.965, 1.39], [-7.861, 1.965, 1.39], [-3.93, -1.965, 1.39], [-3.93, 1.965, 1.39], [-3.93, -5.896, 1.39], [-9.826, -1.965, 2.83], [-1.965, -1.965, 2.83], [-5.896, -1.965, 2.83], [-5.896, 1.965, 2.83], [-5.896, -5.896, 2.83], [-9.826, -3.931, 4.172], [-1.965, -3.931, 4.172], [-5.896, -3.931, 4.172], [-5.896, 0.0, 4.172], [-1.965, 0.0, 4.172], [-7.861, -3.931, 5.513], [-7.861, 0.0, 5.513], [-3.93, -3.931, 5.513], [-3.93, 0.0, 5.513], [0.0, 0.0, 5.513], [-7.862, -1.97, 7.02], [-7.906, 1.953, 6.896], [-3.957, -1.938, 6.902], [-4.012, 1.962, 6.958], [-3.925, -5.908, 6.989], [-5.856, -1.588, 8.401], [-2.005, -2.207, 8.306], [-6.014, 2.107, 8.382], [-5.97, -6.011, 8.358], [-9.826, -2.095, 8.498], [-5.192, -3.016, 9.398], [-1.898, -0.227, 9.466], [-6.07, 0.33, 9.88], [-9.864, -0.141, 9.811], [-9.78, -4.0, 9.947], [-5.764, -4.344, 10.05], [-4.699, 0.895, 10.476], [-3.425, -0.272, 11.228], [-3.763, -4.733, 11.279], [-8.021, -0.176, 11.299], [-7.709, -3.714, 11.306], [-0.208, 0.083, 11.08], [-7.858, -1.936, 12.004], [-3.283, -6.412, 12.036], [-4.748, -1.094, 12.16], [-1.85, 0.092, 12.21], [-8.706, 0.972, 12.717], [-7.02, -4.729, 12.796], [-3.945, -3.765, 12.835], [-5.914, 2.113, 12.893], [-7.976, 3.403, 14.093], [-9.004, -3.463, 14.045], [-3.018, -1.515, 14.137], [-6.013, -2.482, 14.08], [-2.428, -3.333, 14.06], [-10.853, -2.792, 14.071], [-7.862, -1.857, 14.054], [-7.336, 1.578, 14.087], [-4.878, -0.889, 14.071], [-5.44, -4.282, 14.086], [-1.956, 0.123, 14.161], [-8.406, -5.284, 14.112], [-9.714, -1.205, 14.041], [-6.726, -0.238, 14.034], [-3.82, 0.763, 14.106], [-4.843, -6.096, 14.159], [-3.929, -3.799, 15.305], [-8.827, 1.074, 15.3], [-6.907, -4.774, 15.33], [-5.918, 2.08, 15.368], [-7.87, -1.832, 16.049], [-10.797, -2.876, 16.059], [-1.982, 0.118, 16.122], [-4.93, -0.837, 16.075], [-5.789, -3.17, 17.288], [-8.731, -4.154, 17.311], [-7.759, 2.719, 17.309], [-2.847, -2.19, 17.288], [-6.882, -4.794, 17.298], [-5.904, 2.086, 17.31], [-8.856, 1.096, 17.269], [-3.941, -3.814, 17.284], [-6.396, -1.354, 17.297], [-9.338, -2.339, 17.289], [-4.428, -7.255, 17.315], [-3.456, -0.372, 17.326], [-7.003, 0.463, 17.302], [-9.953, -0.526, 17.27], [-5.031, -5.437, 17.288], [-4.052, 1.448, 17.318], [-7.872, -1.844, 18.53], [-10.806, -2.827, 18.533], [-1.975, 0.127, 18.557], [-4.934, -0.868, 18.549], [-6.877, -4.802, 19.276], [-5.884, 2.086, 19.268], [-8.858, 1.091, 19.233], [-3.956, -3.823, 19.26], [-4.807, -6.124, 20.529], [-3.821, 0.754, 20.527], [-6.77, -0.229, 20.496], [-9.723, -1.212, 20.497], [-1.972, 0.112, 20.523], [-4.918, -0.869, 20.518], [-7.868, -1.852, 20.499], [-10.818, -2.836, 20.503], [-5.414, -4.308, 20.52], [-8.352, -5.289, 20.513], [-7.374, 1.588, 20.467], [-2.472, -3.326, 20.476], [-6.018, -2.492, 20.51], [-8.962, -3.474, 20.502], [-7.982, 3.404, 20.483], [-3.072, -1.509, 20.492], [-6.877, -4.812, 21.78], [-5.909, 2.083, 21.712], [-8.854, 1.1, 21.66], [-3.949, -3.78, 21.747]]}}, {"contact_face": "(001)", "contact_strains_percent": [-2.1, -2.1], "area_angstrom2": 77.2, "formula": "As25Ga52Ir29O68P25", "electron_barrier_eV": 1.0, "hole_barrier_eV": 0.81, "interface_energy_J_per_m2": -0.61, "rough_electron_barriers_at_the_semiconductors_upper_and_lower_faces_from_the_field_in_its_middle_eV": [1.36, 0.63], "k_mesh": [4, 4, 1], "largest_force_eV_per_angstrom": 0.103, "relaxation_settled": true, "thickest_mixed_layer_angstrom": 3.2, "contact_atoms": 97, "contact_atoms_over_3.6_angstrom_from_the_semiconductors": 39, "structure_from_the_learned_potential": {"lattice_angstrom": [[-7.861, 3.931, 0.0], [-3.93, -7.861, 0.0], [-0.283, 4.627, 41.055]], "species": ["Ir", "Ir", "Ir", "Ir", "O", "O", "O", "O", "O", "O", "O", "O", "P", "O", "O", "Ir", "O", "Ir", "O", "O", "Ir", "O", "O", "P", "Ga", "O", "O", "O", "P", "Ir", "O", "O", "P", "O", "P", "O", "Ga", "Ga", "Ga", "Ga", "Ga", "As", "As", "As", "As", "As", "Ga", "Ga", "Ga", "Ga", "Ga", "P", "P", "P", "P", "P", "Ga", "Ga", "Ga", "Ga", "Ga", "As", "As", "As", "As", "As", "Ga", "Ga", "Ga", "Ga", "Ga", "P", "P", "P", "P", "P", "Ga", "Ga", "Ga", "Ga", "Ga", "As", "As", "As", "As", "As", "Ga", "Ga", "Ga", "Ga", "Ga", "P", "P", "P", "P", "P", "Ga", "Ga", "Ga", "Ga", "Ga", "As", "As", "As", "As", "As", "Ga", "Ga", "Ga", "Ga", "Ga", "P", "P", "P", "P", "P", "Ga", "Ga", "Ga", "Ga", "Ga", "As", "As", "As", "As", "As", "Ga", "Ga", "Ga", "Ir", "O", "Ir", "O", "O", "O", "O", "O", "Ga", "Ga", "Ga", "O", "O", "Ir", "O", "Ir", "O", "O", "O", "Ir", "O", "O", "O", "O", "O", "O", "O", "O", "O", "O", "Ir", "Ir", "Ir", "Ir", "Ir", "Ir", "Ir", "Ir", "O", "O", "O", "O", "O", "O", "O", "O", "O", "O", "O", "O", "Ir", "Ir", "Ir", "Ir", "O", "O", "O", "O", "Ir", "Ir", "Ir", "Ir", "O", "O", "O", "O", "O", "O", "O", "O"], "cartesian_positions_angstrom": [[-5.464, -4.459, -16.537], [-9.398, -2.462, -16.505], [-3.604, -0.53, -16.516], [-7.468, 1.443, -16.481], [-8.105, 3.235, -16.518], [-8.815, -4.291, -16.527], [-4.81, -6.28, -16.52], [-3.007, -2.372, -16.464], [-4.202, 1.327, -16.476], [-6.848, -0.436, -16.475], [-6.117, -2.572, -16.454], [-10.028, -0.637, -16.411], [-6.373, -1.447, -15.246], [-2.528, -0.13, -14.971], [-4.918, -0.886, -14.91], [-4.611, -7.474, -14.937], [-8.51, 0.959, -14.871], [-8.46, -5.351, -14.893], [-6.371, 1.916, -14.846], [-6.55, -4.823, -14.842], [-2.5, -3.495, -14.725], [-4.433, -4.082, -14.706], [-10.459, -2.98, -14.662], [-5.432, -4.8, -13.754], [-7.375, 1.304, -13.408], [-8.478, -3.71, -13.364], [-4.918, -6.178, -13.349], [-0.659, -0.923, -13.273], [-9.834, -2.91, -13.215], [-3.595, -0.357, -13.1], [-3.294, -2.414, -13.089], [-4.118, 1.62, -13.124], [-9.761, -0.749, -12.849], [-5.869, -4.091, -12.464], [-1.708, -0.395, -12.187], [-10.507, -3.679, -12.085], [-7.699, -4.759, -11.876], [-3.565, -3.553, -11.536], [-7.822, -0.08, -11.385], [-4.231, -0.194, -10.844], [-3.925, -7.729, -10.639], [-7.808, -2.161, -10.055], [-7.876, 1.839, -9.712], [-3.968, 1.926, -9.742], [-3.957, -5.577, -9.736], [-3.931, -2.141, -9.571], [-9.731, -1.917, -8.448], [-6.053, -2.021, -8.348], [-5.867, -5.848, -8.28], [-5.941, 1.982, -8.248], [-1.917, -1.993, -8.2], [-9.822, -3.876, -6.998], [-1.936, -3.975, -6.943], [-5.934, -3.918, -6.93], [-5.886, -0.036, -6.989], [-1.968, 0.023, -6.963], [-7.861, -3.931, -5.61], [-7.861, 0.0, -5.61], [-3.93, -3.931, -5.61], [-3.93, 0.0, -5.61], [0.0, 0.0, -5.61], [-7.861, -1.965, -4.171], [-7.861, 1.965, -4.171], [-3.93, -1.965, -4.171], [-3.93, 1.965, -4.171], [-3.93, -5.896, -4.171], [-9.826, -1.965, -2.731], [-1.965, -1.965, -2.731], [-5.896, -1.965, -2.731], [-5.896, 1.965, -2.731], [-5.896, -5.896, -2.731], [-9.826, -3.931, -1.39], [-1.965, -3.931, -1.39], [-5.896, -3.931, -1.39], [-5.896, 0.0, -1.39], [-1.965, 0.0, -1.39], [-7.861, -3.931, -0.048], [-7.861, 0.0, -0.048], [-3.93, -3.931, -0.048], [-3.93, 0.0, -0.048], [0.0, 0.0, -0.048], [-7.861, -1.965, 1.39], [-7.861, 1.965, 1.39], [-3.93, -1.965, 1.39], [-3.93, 1.965, 1.39], [-3.93, -5.896, 1.39], [-9.826, -1.965, 2.83], [-1.965, -1.965, 2.83], [-5.896, -1.965, 2.83], [-5.896, 1.965, 2.83], [-5.896, -5.896, 2.83], [-9.826, -3.931, 4.172], [-1.965, -3.931, 4.172], [-5.896, -3.931, 4.172], [-5.896, 0.0, 4.172], [-1.965, 0.0, 4.172], [-7.861, -3.931, 5.513], [-7.861, 0.0, 5.513], [-3.93, -3.931, 5.513], [-3.93, 0.0, 5.513], [0.0, 0.0, 5.513], [-7.849, -1.964, 6.969], [-7.861, 1.948, 6.962], [-3.947, -1.954, 6.938], [-3.958, 1.98, 6.948], [-3.898, -5.91, 6.925], [-5.877, -5.868, 8.313], [-1.993, -1.995, 8.374], [-9.819, -2.03, 8.41], [-5.88, -1.887, 8.423], [-5.91, 1.96, 8.439], [-5.823, -3.9, 9.639], [-2.023, 0.026, 9.632], [-9.861, -0.058, 9.708], [-9.915, -3.98, 9.819], [-5.814, 0.06, 9.881], [-7.802, -4.056, 10.92], [-7.898, 0.029, 11.057], [-0.206, 0.039, 11.124], [-3.938, -3.92, 11.146], [-3.767, -0.005, 11.277], [-7.652, -2.069, 12.205], [-8.596, 1.994, 12.518], [-4.684, -5.845, 12.576], [-7.255, -5.793, 12.621], [-3.2, -2.078, 12.664], [-9.584, -1.871, 13.575], [-6.901, -2.856, 14.563], [-1.066, -0.665, 14.738], [-8.001, -5.038, 14.719], [-2.623, 0.17, 14.834], [-3.762, -5.752, 14.798], [-11.174, -3.791, 14.849], [-5.961, 1.902, 14.845], [-5.441, -1.667, 14.916], [-8.342, -1.709, 14.95], [-4.246, -3.806, 14.956], [-2.414, -3.218, 15.036], [-5.689, 0.122, 15.275], [-2.835, 1.149, 16.45], [-8.547, 2.478, 16.457], [-8.769, -4.28, 16.466], [-6.677, 3.043, 16.497], [-4.987, -6.066, 16.472], [-8.83, -0.705, 16.547], [-3.004, -2.104, 16.523], [-10.563, -1.531, 16.527], [-6.598, -3.363, 16.541], [-4.807, -2.763, 16.584], [-7.008, -0.08, 16.605], [-4.565, 0.418, 16.695], [-11.088, -3.67, 18.068], [-4.387, -3.898, 18.13], [-9.195, 0.325, 18.158], [-2.39, 0.072, 18.114], [-7.128, -5.581, 18.121], [-8.337, -1.928, 18.155], [-6.337, 1.99, 18.138], [-5.241, -1.674, 18.175], [-3.845, -5.762, 18.088], [-7.737, -3.768, 18.084], [-1.857, -1.752, 18.099], [-5.809, 0.159, 18.188], [-2.83, 1.156, 19.707], [-4.804, -2.788, 19.745], [-6.764, 3.116, 19.7], [-8.765, -0.816, 19.742], [-6.947, -0.18, 19.766], [-8.866, -4.128, 19.7], [-2.982, -2.129, 19.718], [-4.948, -6.085, 19.724], [-4.65, 0.506, 19.74], [-6.638, -3.392, 19.726], [-0.737, -1.43, 19.718], [-2.719, -5.395, 19.721], [-6.394, 2.001, 21.299], [-8.367, -1.931, 21.34], [-2.45, 0.053, 21.343], [-4.434, -3.911, 21.345], [-5.784, 0.169, 21.336], [-7.761, -3.768, 21.325], [-1.866, -1.779, 21.324], [-3.83, -5.735, 21.332], [-5.196, -1.673, 21.35], [-7.149, -5.598, 21.344], [-9.139, 0.31, 21.339], [-11.095, -3.635, 21.298], [-2.833, 1.164, 22.984], [-4.807, -2.794, 22.952], [-6.784, 3.114, 22.89], [-8.742, -0.795, 22.95], [-6.898, -0.178, 22.94], [-8.899, -4.135, 22.903], [-2.996, -2.153, 22.91], [-4.929, -6.118, 22.964], [-4.656, 0.554, 22.924], [-6.652, -3.394, 22.952], [-0.763, -1.402, 22.928], [-2.707, -5.357, 22.945]]}, "structure_relaxed_in_r2scan": {"lattice_angstrom": [[-7.861, 3.931, 0.0], [-3.93, -7.861, 0.0], [-0.287, 4.617, 40.98]], "species": ["Ir", "Ir", "Ir", "Ir", "O", "O", "O", "O", "O", "O", "O", "O", "P", "O", "O", "Ir", "O", "Ir", "O", "O", "Ir", "O", "O", "P", "Ga", "O", "O", "O", "P", "Ir", "O", "O", "P", "O", "P", "O", "Ga", "Ga", "Ga", "Ga", "Ga", "As", "As", "As", "As", "As", "Ga", "Ga", "Ga", "Ga", "Ga", "P", "P", "P", "P", "P", "Ga", "Ga", "Ga", "Ga", "Ga", "As", "As", "As", "As", "As", "Ga", "Ga", "Ga", "Ga", "Ga", "P", "P", "P", "P", "P", "Ga", "Ga", "Ga", "Ga", "Ga", "As", "As", "As", "As", "As", "Ga", "Ga", "Ga", "Ga", "Ga", "P", "P", "P", "P", "P", "Ga", "Ga", "Ga", "Ga", "Ga", "As", "As", "As", "As", "As", "Ga", "Ga", "Ga", "Ga", "Ga", "P", "P", "P", "P", "P", "Ga", "Ga", "Ga", "Ga", "Ga", "As", "As", "As", "As", "As", "Ga", "Ga", "Ga", "Ir", "O", "Ir", "O", "O", "O", "O", "O", "Ga", "Ga", "Ga", "O", "O", "Ir", "O", "Ir", "O", "O", "O", "Ir", "O", "O", "O", "O", "O", "O", "O", "O", "O", "O", "Ir", "Ir", "Ir", "Ir", "Ir", "Ir", "Ir", "Ir", "O", "O", "O", "O", "O", "O", "O", "O", "O", "O", "O", "O", "Ir", "Ir", "Ir", "Ir", "O", "O", "O", "O", "Ir", "Ir", "Ir", "Ir", "O", "O", "O", "O", "O", "O", "O", "O"], "cartesian_positions_angstrom": [[-5.466, -4.452, -16.503], [-9.395, -2.46, -16.454], [-3.615, -0.531, -16.481], [-7.473, 1.458, -16.454], [-8.098, 3.255, -16.489], [-8.812, -4.281, -16.492], [-4.757, -6.263, -16.483], [-3.01, -2.372, -16.435], [-4.215, 1.327, -16.425], [-6.837, -0.426, -16.439], [-6.128, -2.559, -16.418], [-9.978, -0.631, -16.378], [-6.386, -1.439, -15.227], [-2.53, -0.146, -14.949], [-4.925, -0.898, -14.891], [-4.622, -7.468, -14.916], [-8.518, 0.982, -14.841], [-8.45, -5.324, -14.858], [-6.365, 1.941, -14.818], [-6.554, -4.789, -14.819], [-2.51, -3.504, -14.698], [-4.44, -4.077, -14.692], [-10.46, -2.974, -14.608], [-5.434, -4.799, -13.746], [-7.356, 1.297, -13.406], [-8.462, -3.699, -13.345], [-4.943, -6.183, -13.342], [-0.639, -0.879, -13.232], [-9.82, -2.91, -13.183], [-3.59, -0.368, -13.077], [-3.315, -2.419, -13.079], [-4.055, 1.652, -13.099], [-9.77, -0.751, -12.829], [-5.832, -4.085, -12.442], [-1.698, -0.353, -12.175], [-10.469, -3.663, -12.031], [-7.681, -4.751, -11.858], [-3.619, -3.577, -11.549], [-7.784, -0.079, -11.42], [-4.276, -0.193, -10.841], [-3.924, -7.741, -10.623], [-7.789, -2.161, -10.059], [-7.879, 1.828, -9.708], [-3.954, 1.931, -9.738], [-3.95, -5.584, -9.72], [-3.93, -2.154, -9.578], [-9.722, -1.921, -8.443], [-6.04, -2.03, -8.343], [-5.861, -5.863, -8.269], [-5.935, 1.97, -8.25], [-1.918, -1.986, -8.207], [-9.822, -3.882, -6.998], [-1.936, -3.971, -6.945], [-5.933, -3.926, -6.927], [-5.885, -0.039, -6.98], [-1.972, 0.017, -6.952], [-7.861, -3.931, -5.61], [-7.861, 0.0, -5.61], [-3.93, -3.931, -5.61], [-3.93, 0.0, -5.61], [0.0, 0.0, -5.61], [-7.861, -1.965, -4.171], [-7.861, 1.965, -4.171], [-3.93, -1.965, -4.171], [-3.93, 1.965, -4.171], [-3.93, -5.896, -4.171], [-9.826, -1.965, -2.731], [-1.965, -1.965, -2.731], [-5.896, -1.965, -2.731], [-5.896, 1.965, -2.731], [-5.896, -5.896, -2.731], [-9.826, -3.931, -1.39], [-1.965, -3.931, -1.39], [-5.896, -3.931, -1.39], [-5.896, 0.0, -1.39], [-1.965, 0.0, -1.39], [-7.861, -3.931, -0.048], [-7.861, 0.0, -0.048], [-3.93, -3.931, -0.048], [-3.93, 0.0, -0.048], [0.0, 0.0, -0.048], [-7.861, -1.965, 1.39], [-7.861, 1.965, 1.39], [-3.93, -1.965, 1.39], [-3.93, 1.965, 1.39], [-3.93, -5.896, 1.39], [-9.826, -1.965, 2.83], [-1.965, -1.965, 2.83], [-5.896, -1.965, 2.83], [-5.896, 1.965, 2.83], [-5.896, -5.896, 2.83], [-9.826, -3.931, 4.172], [-1.965, -3.931, 4.172], [-5.896, -3.931, 4.172], [-5.896, 0.0, 4.172], [-1.965, 0.0, 4.172], [-7.861, -3.931, 5.513], [-7.861, 0.0, 5.513], [-3.93, -3.931, 5.513], [-3.93, 0.0, 5.513], [0.0, 0.0, 5.513], [-7.846, -1.96, 6.966], [-7.868, 1.952, 6.967], [-3.947, -1.954, 6.942], [-3.95, 1.98, 6.947], [-3.895, -5.909, 6.934], [-5.874, -5.867, 8.329], [-2.0, -1.982, 8.397], [-9.807, -2.03, 8.416], [-5.883, -1.883, 8.432], [-5.904, 1.967, 8.429], [-5.832, -3.897, 9.64], [-2.033, 0.038, 9.665], [-9.856, -0.055, 9.714], [-9.89, -3.977, 9.815], [-5.796, 0.075, 9.872], [-7.787, -4.124, 10.95], [-7.874, 0.073, 11.02], [-0.175, 0.05, 11.104], [-3.945, -3.91, 11.132], [-3.775, 0.051, 11.331], [-7.705, -2.059, 12.131], [-8.569, 2.01, 12.498], [-4.669, -5.838, 12.558], [-7.197, -5.755, 12.728], [-3.183, -2.063, 12.613], [-9.615, -1.834, 13.534], [-6.88, -2.692, 14.372], [-1.076, -0.694, 14.707], [-7.905, -4.892, 14.957], [-2.627, 0.156, 14.862], [-3.749, -5.752, 14.776], [-11.189, -3.811, 14.852], [-5.754, 1.954, 14.748], [-5.427, -1.628, 14.867], [-8.362, -1.7, 14.917], [-4.252, -3.805, 14.902], [-2.435, -3.182, 15.039], [-5.602, 0.169, 15.239], [-2.789, 1.112, 16.491], [-8.583, 2.447, 16.447], [-8.848, -4.233, 16.553], [-6.721, 3.045, 16.508], [-4.971, -6.091, 16.472], [-8.809, -0.69, 16.52], [-3.056, -2.12, 16.555], [-10.552, -1.514, 16.516], [-6.659, -3.567, 16.338], [-4.862, -2.812, 16.524], [-6.982, -0.04, 16.543], [-4.546, 0.445, 16.7], [-11.121, -3.681, 18.069], [-4.439, -3.928, 18.095], [-9.182, 0.308, 18.143], [-2.397, 0.052, 18.118], [-7.126, -5.591, 18.134], [-8.291, -1.926, 18.131], [-6.354, 1.974, 18.139], [-5.284, -1.702, 18.133], [-3.84, -5.765, 18.066], [-7.762, -3.783, 18.079], [-1.882, -1.779, 18.09], [-5.805, 0.145, 18.16], [-2.836, 1.146, 19.7], [-4.823, -2.802, 19.704], [-6.773, 3.1, 19.686], [-8.757, -0.83, 19.722], [-6.941, -0.197, 19.747], [-8.874, -4.116, 19.695], [-2.992, -2.148, 19.697], [-4.95, -6.099, 19.697], [-4.657, 0.487, 19.729], [-6.646, -3.42, 19.705], [-0.748, -1.447, 19.694], [-2.719, -5.399, 19.699], [-6.401, 1.992, 21.282], [-8.37, -1.939, 21.321], [-2.452, 0.041, 21.322], [-4.456, -3.919, 21.301], [-5.789, 0.156, 21.314], [-7.766, -3.776, 21.308], [-1.874, -1.797, 21.299], [-3.833, -5.74, 21.302], [-5.204, -1.688, 21.309], [-7.151, -5.612, 21.324], [-9.137, 0.289, 21.311], [-11.102, -3.646, 21.272], [-2.832, 1.15, 22.956], [-4.806, -2.8, 22.91], [-6.792, 3.11, 22.856], [-8.751, -0.806, 22.926], [-6.9, -0.2, 22.914], [-8.908, -4.138, 22.881], [-3.007, -2.176, 22.865], [-4.933, -6.117, 22.925], [-4.658, 0.538, 22.897], [-6.66, -3.402, 22.919], [-0.772, -1.42, 22.907], [-2.717, -5.355, 22.912]]}}], "notes_on_the_results": {"notes": ["in all of its cells the two crystals have mixed, so the interface isn't abrupt: the barrier there is that of the mixed layer found, and not of the contact's own crystal and face, and the interface energy includes the heat of that reaction, as far as this thin cell and short search let it go", "the search could add or remove atoms at the chemical potentials given, as if from a reservoir, and the interface energy includes what that gained; had the two crystals been their only source, with pure elements left over or the alloy's proportions shifted, the same cells would give 0.16 J/m², or less if those elements reacted in turn", "along (001) this ordered alloy is a stack of pure planes, and the search tried only three of each face's four endings, so which parent compound's layer meets the contact, and a surplus of up to a plane, may come from that limit or from only a slight preference"]}, "run_times": ["structure search with the learned potential PET-MAD, 2 runs (192 to 199 atoms): 998 to 1,607 s each on 16 vCPUs (AMD EPYC).", "r²SCAN relaxation in our DFT code, 2 runs (192 to 199 atoms): 156 to 987 s each on 16 vCPUs (AMD EPYC, Intel Xeon).", "r²SCAN single point in our DFT code (192 atoms): 1,490 s on 16 vCPUs (AMD EPYC).", "r²SCAN single point in our DFT code (199 atoms): 266 s on 60 vCPUs (Intel Xeon)."]}